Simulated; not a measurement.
{"formula": "Tl2PuSnS4", "space_group": "P2/m", "property": "Bader charges", "method": {"name": "r²SCAN+rVV10, with Bader's analysis of the density", "program": "our DFT code", "known_error": "In our tests on over 100 crystals, our DFT code's and VASP's mean charges of an element differed by 0.01 e in the median, and by about 0.3 e at most, in perchlorates, where our DFT code's match a calculation with all the electrons."}, "notes": ["Sites are numbered by element in the order of the structure's list, and are given only where an element's atoms differ by 0.05 e or more.", "A Bader charge is not an oxidation state: in a salt it's usually smaller, and in an alloy it also counts how the atoms share the space.", "Our own script averages the atoms' charges, and gives any maximum of the density on a bond between two like atoms of a non-metal or metalloid to those atoms.", "Electrons between the atoms, as in an electride, count as an atom's unless the density has a maximum there.", "The values leave out spin–orbit coupling.", "The remaining notes are on the crystal's structure and ground state.", "A partly filled 5f shell has several states in r²SCAN, and a calculation can end in one that is up to 0.1 eV per atom above the lowest, with another gap and another ranking of the magnetic orders.", "r²SCAN puts the filled 5f levels of plutonium too high and the empty ones too low, which can close a gap.", "r²SCAN+rVV10 can give a metal moments that are too large, or that the real one lacks, and can choose the wrong order."], "caution": "The crystal's structure or ground state is in some doubt; see the notes after the results.", "structure": {"cell": {"a": 7.138, "b": 4.053, "c": 7.618, "beta": 107.59}, "sites": [["Tl", "1a", 0, 0, 0], ["Tl", "1e", 0.5, 0.5, 0], ["Pu", "1f", 0, 0.5, 0.5], ["Sn", "1g", 0.5, 0, 0.5], ["S", "2m", 0.2264, 0, 0.6998], ["S", "2n", 0.2523, 0.5, 0.2978]], "relaxed_in": "r²SCAN+rVV10", "starting_structure": "a calculated one from the Alexandria database"}, "values": {"mean_charges_e": {"Tl": 0.59, "Pu": 1.89, "Sn": 1.17, "S": -1.06}, "charges_of_unlike_sites_e": {"Tl1": 0.57, "Tl2": 0.62, "S1": -1.09, "S2": -1.03}, "mean_basin_volumes_Å3": {"Tl": 29.9, "Pu": 19.5, "Sn": 20.8, "S": 27.5}}, "ground_state": {"method": "r²SCAN+rVV10", "program": "our DFT code", "energy_above_hull_meV_per_atom": 44, "magnetic_order": "antiferromagnetic"}, "notes_on_the_results": {"notes": ["The remaining notes are on the crystal's structure and ground state.", "The ground state's moments on plutonium are the spins alone, without the orbital moments that spin–orbit coupling brings. The real moments on plutonium, and their order, may be quite different, or they may vanish.", "Against the structure on which the magnetic orders were first compared, the lowest one's relaxation strains the crystal by up to 1.7% and shifts atoms by up to 0.06 Å.", "Spin–orbit coupling takes the ground state's density of states at the Fermi level from 0.23 to 0.28 per eV per atom."]}, "run_times": {"this_property": ["Our DFT code, r²SCAN+rVV10 single point with Bader charges (16 atoms, 320 k-points, spin-polarised): 2.5 min on 16 vCPUs (Intel Xeon)."]}}